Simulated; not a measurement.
{"formula": "Fe2PdP", "space_group": "Cmcm", "property": "Bader charges", "method": {"name": "r²SCAN, with Bader's analysis of the density", "program": "our DFT code", "known_error": "In our tests on over 100 crystals, our DFT code's and VASP's mean charges of an element differed by 0.01 e in the median, and by about 0.3 e at most, in perchlorates, where our DFT code's match a calculation with all the electrons."}, "notes": ["A Bader charge is not an oxidation state: in a salt it's usually smaller, and in an alloy it also counts how the atoms share the space.", "Our own script averages the atoms' charges, and gives any maximum of the density on a bond between two like atoms of a non-metal or metalloid to those atoms.", "Electrons between the atoms, as in an electride, count as an atom's unless the density has a maximum there.", "The remaining notes are on the crystal's structure and ground state.", "r²SCAN puts the magnetic metals Cr, Fe and Co too low in energy beside many of their compounds, so one that has been made can seem unstable, most of all where that element is among its competing phases.", "r²SCAN can give a metal moments that are too large, or that the real one lacks, and can choose the wrong order."], "caution": "The crystal's structure or ground state is in some doubt; see the notes after the results.", "structure": {"cell": {"a": 3.639, "b": 8.548, "c": 6.534}, "sites": [["Fe", "8f", 0, 0.1393, 0.06], ["Pd", "4c", 0, 0.4409, 0.25], ["P", "4c", 0, 0.7274, 0.25]], "relaxed_in": "r²SCAN", "starting_structure": "a guess, made by putting other elements into another crystal's structure, and relaxing or resizing it with learned potentials"}, "values": {"mean_charges_e": {"Fe": 0.5, "Pd": -0.25, "P": -0.74}, "mean_basin_volumes_Å3": {"Fe": 10.5, "Pd": 16.0, "P": 13.8}}, "ground_state": {"method": "r²SCAN", "program": "our DFT code", "energy_above_hull_meV_per_atom": 91, "magnetic_order": "antiferromagnetic"}, "notes_on_the_results": {"notes": ["The remaining notes are on the crystal's structure and ground state.", "In its magnetic order, a distortion strains the crystal by up to 0.8% and shifts atoms by up to 0.05 Å, which is averaged out in the structure that is given."]}, "run_times": {"this_property": ["Our DFT code, r²SCAN single point with Bader charges (16 atoms, 480 k-points, spin-polarised): 64 s on 16 vCPUs (AMD EPYC)."]}}